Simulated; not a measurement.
{"formula": "CaFeP2O7", "space_group": "P-1", "property": "dielectric response", "method": {"name": "r²SCAN+U (U = 2.5 eV on Fe) finite displacements for the vibrations and the Born charges, by forces and Berry phases, and HSE06 perturbation theory for the electronic permittivity, at 0 K, in its magnetic order", "program": "dft", "known_error": "In our tests of this method on magnetic insulators in which HSE06 gave a value, most of them with a U, the electronic permittivity was typically 5% from the measured one (12 crystals, whose mean errors reached 10%), and the static one typically 7% (15, many measured at room temperature, whose mean errors reached 21%)."}, "notes": ["Perturbation theory here doesn't take r²SCAN with spin, so the electronic permittivity is HSE06's, on the same structure.", "The indices and the reflectance, at normal incidence, hold well below the gap and above the vibrations, and the polarisability is by Clausius and Mossotti's relation. A single permittivity is a mean over directions, and the single index and the reflectance follow from the mean electronic permittivity. The principal indices are listed lowest first, and the birefringence is their spread.", "Tensors have x along a and y in the plane of a and b, and a Born tensor is that of the atom at its site's listed position, with a row for each direction of the field. An element's sites are numbered in the structure's order.", "The listed frequencies are harmonic, at Γ and transverse, with each degenerate set given once. Stability away from Γ wasn't calculated.", "The remaining notes are on the crystal's structure and ground state.", "In our tests on oxides, the gap in r²SCAN with a U missed measured ones by 0.5 eV on average, and was about as often too wide as too narrow.", "r²SCAN+U can choose the wrong magnetic order, or give one to a crystal that really has none."], "structure": {"cell": {"a": 6.505, "b": 6.561, "c": 6.508, "alpha": 87.37, "beta": 67.38, "gamma": 82.38}, "sites": [["Ca", "2i", 0.2363, 0.1187, 0.2945], ["Fe", "2i", 0.3962, 0.3545, 0.7244], ["P", "2i", 0.1361, 0.6252, 0.1779], ["P", "2i", 0.2705, 0.859, 0.7613], ["O", "2i", 0.1028, 0.3737, 0.6518], ["O", "2i", 0.1009, 0.7671, 0.9815], ["O", "2i", 0.1255, 0.9429, 0.637], ["O", "2i", 0.2422, 0.4137, 0.0759], ["O", "2i", 0.2919, 0.7293, 0.2503], ["O", "2i", 0.3812, 0.0227, 0.8266], ["O", "2i", 0.4527, 0.6822, 0.6406]], "relaxed_in": "r²SCAN+U (U = 2.5 eV on Fe)", "starting_structure": "a calculated one from the Materials Project"}, "values": {"static_permittivity": 9.34, "electronic_permittivity": 2.84, "ionic_permittivity": 6.5, "refractive_index": 1.69, "principal_refractive_indices": [1.674, 1.685, 1.7], "birefringence": 0.026, "reflectance_below_the_gap": 0.065, "electronic_polarisability_Å3_per_formula_unit": 11.5, "static_permittivity_tensor": [[8.01, 0.87, 0.82], [0.87, 9.38, 2.35], [0.82, 2.35, 10.6]], "electronic_permittivity_tensor": [[2.88, -0.01, -0.02], [-0.01, 2.84, 0], [-0.02, 0, 2.81]], "born_charges_e": [{"site": "Ca", "mean": 2.53, "tensor": [[2.62, -0.01, 0], [0, 2.53, -0.18], [0.04, -0.06, 2.44]]}, {"site": "Fe", "mean": 2.42, "tensor": [[2.72, -0.09, 0.01], [0.03, 2.26, 0.1], [-0.01, 0, 2.27]]}, {"site": "P1", "mean": 3.6, "tensor": [[3.69, 0.3, -0.37], [-0.17, 3.56, 0.04], [0.12, -0.09, 3.54]]}, {"site": "P2", "mean": 3.53, "tensor": [[3.43, -0.15, 0.27], [0.07, 3.68, -0.05], [-0.27, 0.06, 3.49]]}, {"site": "O1", "mean": -1.7, "tensor": [[-2.28, 0.05, 0.49], [0.04, -1.17, -0.1], [0.54, -0.09, -1.66]]}, {"site": "O2", "mean": -1.82, "tensor": [[-1.21, 0.03, 0.07], [0, -1.65, 0.93], [0.1, 0.93, -2.59]]}, {"site": "O3", "mean": -1.7, "tensor": [[-2.12, 0.29, -0.39], [0.33, -1.39, 0.3], [-0.37, 0.25, -1.58]]}, {"site": "O4", "mean": -1.68, "tensor": [[-1.19, 0.12, 0.11], [0.21, -2.17, -0.4], [0.02, -0.23, -1.69]]}, {"site": "O5", "mean": -1.72, "tensor": [[-2.45, -0.37, -0.26], [-0.2, -1.5, -0.12], [-0.44, -0.22, -1.21]]}, {"site": "O6", "mean": -1.71, "tensor": [[-1.81, -0.39, -0.13], [-0.51, -2.1, -0.15], [-0.05, -0.16, -1.23]]}, {"site": "O7", "mean": -1.74, "tensor": [[-1.41, 0.22, 0.21], [0.21, -2.05, -0.37], [0.32, -0.4, -1.78]]}], "infrared_active_frequencies_cm-1": [101, 113, 161, 172, 188, 201, 216, 221, 245, 261, 280, 299, 360, 368, 409, 444, 488, 527, 538, 540, 557, 605, 735, 932, 1002, 1033, 1049, 1113, 1126, 1157], "permittivity_that_each_adds": [1.12, 1.16, 0.2, 0.24, 0.41, 0.41, 0.38, 0.52, 0.3, 0.02, 0.16, 0.35, 0.02, 0.02, 0.04, 0.02, 0.05, 0.13, 0.16, 0.1, 0.06, 0.01, 0.03, 0.13, 0.05, 0.04, 0.14, 0.12, 0.07, 0.04], "other_optical_frequencies_cm-1": [64, 106, 119, 132, 145, 157, 174, 184, 195, 218, 230, 248, 262, 285, 307, 356, 376, 395, 425, 479, 513, 538, 563, 580, 611, 750, 930, 1017, 1042, 1060, 1090, 1122, 1172], "highest_polar_longitudinal_frequency_cm-1": 1234}, "ground_state": {"method": "r²SCAN+U", "program": "dft", "energy_above_hull_meV_per_atom": 0, "magnetic_order": "antiferromagnetic"}, "notes_on_the_results": {"notes": ["Of the 6.50 that the ions add to the mean permittivity, 1.16 comes from the vibration at 113 cm⁻¹ (kinetic energy 59% Ca, 21% O and 12% Fe) and 1.12 from that at 101 cm⁻¹ (49% Ca, 33% O and 11% Fe). The polar vibrations' mean frequency, weighted by what each adds and taken over inverse squares, is 155 cm⁻¹.", "The lowest optical vibration's kinetic energy is 64% Ca and 29% O, and the highest one's 59% O and 41% P.", "The structure's symmetry forbids piezoelectricity.", "For comparison, the crystal was relaxed again and calculated wholly in PBEsol, with a U of 3.5 eV on Fe. Its volume there is 0.1% larger. Its gap on the k-mesh is then 3.35 eV. That gives a mean electronic permittivity of 3.14 and a static one of 9.75, with the lowest vibration at 69 cm⁻¹. That relaxation, and any run in PBEsol with phonons or Berry phases, count in this record's times, but not in its values."]}, "run_times": {"this_property": ["r²SCAN+U finite-difference Γ-point phonons with their ground state (44 atoms, 24 k-points, spin-polarised): 44 min on 16 vCPUs (AMD EPYC).", "r²SCAN+U single point with Berry-phase polarisation, 67 runs (44 atoms, 36 k-points, spin-polarised): 24 to 95 s each on 16 vCPUs (AMD EPYC), summing to 79 min.", "HSE06 single point (44 atoms, 8 k-points, spin-polarised): 20 min on 16 vCPUs (AMD EPYC).", "HSE06 DFPT permittivity and Born charges with their ground state (44 atoms, 8 k-points, further k-points of its own for the field's response, spin-polarised): 13 min on 32 vCPUs (AMD EPYC).", "PBEsol+U single point, 3 runs (44 atoms, spin-polarised): from 15 s (24 k-points) to 45 s (90 k-points) on 16 vCPUs (AMD EPYC), summing to 78 s.", "PBEsol+U search for the lowest filling of the orbitals (44 atoms, 8 k-points, spin-polarised, light settings): 2.0 min on 4 vCPUs (AMD EPYC).", "PBEsol+U relaxation (44 atoms, 24 k-points, spin-polarised, 9 steps): 45 s on 16 vCPUs (AMD EPYC).", "PBEsol+U single point with band energies, 2 runs (44 atoms, 90 k-points, spin-polarised): 83 s (bands at 38 k-points) and 86 s (bands at 86 k-points) on 16 vCPUs (AMD EPYC).", "PBEsol+U DFPT Γ-point phonons, permittivity and Born charges with their ground state (44 atoms, 24 k-points, spin-polarised): 3.5 h on 16 vCPUs (AMD EPYC).", "Together these used 102 vCPU-hours."]}}